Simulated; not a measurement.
{"formula": "Fe2CoSi", "space_group": "F-43m", "property": "relaxed structure and ground state", "method": {"name": "r²SCAN0", "program": "dft", "in_general": "The crystal is relaxed with density functional theory in a plane-wave PAW code, using r²SCAN0, a hybrid of r²SCAN with a quarter of exact exchange, with spin. DFT starts from a learned potential's guess (PET-MAD or PET-OMat) where that lies near the starting structure, and from the starting structure too where the guess goes far. A few collinear magnetic orders are tried wherever a moment survives, and the relaxation keeps the starting symmetry unless such an order lowers it. All this is at 0 K, for perfectly ordered crystals, without zero-point energy, spin–orbit coupling, a Hubbard U or long-range dispersion forces. Here r²SCAN relaxes each crystal first and searches its magnetic orders. r²SCAN0 then relaxes it again on a coarser k-mesh, and its energy is corrected to the usual mesh by the change that r²SCAN shows between the two. In HSE06, where we tested it, that leaves an error of about 2 meV per atom in an insulator, and up to 20 in a metal. Where both functionals give a crystal no moments and a gap of over 0.15 eV, and r²SCAN shows that the coarser mesh displaces its structure, that is corrected in the same way.", "caveats": ["In a magnetic alloy or element, r²SCAN0 has several states of the d orbitals, and one of lower symmetry may lie below this one. In our tests in HSE06 one did in four of eight such metals, by 0.04 to 0.21 eV per atom. Opposed spins can themselves lower the symmetry and reach such a state, so the difference between the two orders may be off by as much.", "The hcp Co that was compared keeps the crystal's symmetry. In our tests in HSE06, a state of its d orbitals with lower symmetry lay up to 0.11 eV per atom below that, though still above fcc Co."]}, "notes": ["In a magnetic alloy or element, r²SCAN0 has several states of the d orbitals, and one of lower symmetry may lie below this one. In our tests in HSE06 one did in four of eight such metals, by 0.04 to 0.21 eV per atom. Opposed spins can themselves lower the symmetry and reach such a state, so the difference between the two orders may be off by as much.", "r²SCAN0 began from r²SCAN's result, and ran on a coarser k-mesh. Its energy is corrected to the usual mesh by the change that r²SCAN shows between the two, which in a metal leaves it uncertain by 5 to 20 meV per atom.", "The hcp Co that was compared keeps the crystal's symmetry. In our tests in HSE06, a state of its d orbitals with lower symmetry lay up to 0.11 eV per atom below that, though still above fcc Co."], "structure": {"cell": {"a": 5.739}, "sites": [["Fe", "4a", 0, 0, 0], ["Fe", "4c", 0.25, 0.25, 0.25], ["Co", "4b", 0.5, 0.5, 0.5], ["Si", "4d", 0.75, 0.75, 0.75]], "relaxed_in": "r²SCAN0", "starting_structure": "a calculated one from the Materials Project", "before_relaxation": {"space_group": "F-43m", "cell": {"a": 5.559}, "sites": [["Fe", "4a", 0, 0, 0], ["Fe", "4c", 0.25, 0.25, 0.25], ["Co", "4b", 0.5, 0.5, 0.5], ["Si", "4d", 0.75, 0.75, 0.75]]}}, "values": {"volume_Å3_per_atom": 11.81, "density_g_per_cm3": 6.98, "formation_energy_eV_per_atom": -0.209, "band_gap_eV": 0.0, "magnetic_order": "antiferromagnetic", "net_spin_moment_μB_per_formula_unit": 0.0, "largest_atomic_spin_moment_μB": 3.18}, "notes_on_the_results": {"notes": ["Relaxed Fe₂CoSi: space group F-43m, 4 atoms in the primitive cell, 11.81 Å³ per atom, 6.98 g/cm³", "Neighbours: Fe1 has 4 Fe at 2.49 Å, 4 Si at 2.49 Å and 6 Co at 2.87 Å. Fe2 has 4 Fe at 2.49 Å, 4 Co at 2.49 Å and 6 Si at 2.87 Å. Co has 10 Fe (4 at 2.49 and 6 at 2.87 Å) and 4 Si at 2.49 Å. Si has 10 Fe (4 at 2.49 and 6 at 2.87 Å) and 4 Co at 2.49 Å.", "Formation energy: −0.209 eV per atom, from ferromagnetic bcc Fe (space group Im-3m), hcp Co (space group P6_3/mmc, antiferromagnetic in the lowest state that our search found in r²SCAN0, unlike the real metal) and Si (space group Fd-3m).", "Magnetism: antiferromagnetic, with no net moment. Spins are opposed in 1/4 of the Co–Fe2 pairs at 2.49 Å and in 1/4 of the Fe1–Fe2 pairs at 2.49 Å. The moments within atomic spheres, whose radii are about 0.4 of each atom's shortest bond and so grow with it, are Fe1 ±2.77, Fe2 ±3.18, Co ±1.80, Si ±0.03 μB. r²SCAN searched the magnetic orders from 17 collinear starts, and its best with opposed spins was then relaxed in r²SCAN0, as were parallel spins. In r²SCAN0 it lies 122 meV per Fe or Co atom below them, give or take 27 on these k-meshes. In r²SCAN itself, the best order with opposed spins lies 127 meV per Fe or Co atom above parallel spins.", "This state strains the crystal by up to 2.8% and shifts atoms by up to 0.04 Å, which is averaged out in the structure above.", "r²SCAN had relaxed the crystal to 10.78 Å³ per atom.", "Band gap (r²SCAN0): none, so it is a metal."]}, "run_times": {"this_calculation": ["The learned potential PET-OMat, first guess at the structure, which DFT may not use (4 atoms): 11 s on 4 vCPUs (AMD EPYC).", "r²SCAN single point, 16 runs: from 3 s (4 atoms, 9×9×9 k-mesh, light settings) to 1.8 min (16 atoms, 500 k-points, spin-polarised) on 4 vCPUs, summing to 6.5 min.", "r²SCAN single point (8 atoms, 512 k-points, spin-polarised, light settings): 3 s on one H100 GPU.", "r²SCAN single point (8 atoms, 1,323 k-points, spin-polarised): 11 s on 16 vCPUs (AMD EPYC).", "r²SCAN relaxation, 2 runs (spin-polarised, 7 steps): 4 s (4 atoms, 1,024 k-points) and 5 s (16 atoms, 210 k-points) on one H100 GPU.", "r²SCAN relaxation (4 atoms, 17×17×17 k-mesh, spin-polarised, 6 steps): 11 s on 16 vCPUs (Intel Xeon).", "r²SCAN relaxation, 3 runs (8 atoms, spin-polarised): from 22 s (500 k-points, 5 steps) to 3.0 min (490 k-points, 7 steps) on 4 vCPUs, summing to 3.9 min.", "r²SCAN single point, 8 runs (spin-polarised, light settings): from 6 s (4 atoms, 9×9×9 k-mesh) to 6.5 min (8 atoms, 512 k-points) on 4 vCPUs, summing to 13 min.", "r²SCAN single point (8 atoms, 512 k-points, spin-polarised, light settings): 1.8 min on 16 vCPUs (Intel Xeon).", "r²SCAN single point, with its SCF unconverged (8 atoms, 512 k-points, spin-polarised, light settings): 2.8 min on 4 vCPUs (AMD EPYC 9R45).", "r²SCAN0 single point, 6 runs (spin-polarised): from 58 s (4 atoms, 8×8×8 k-mesh) to 5.1 min (8 atoms, 256 k-points) on 16 vCPUs (AMD EPYC), summing to 14 min.", "r²SCAN0 relaxation, 2 runs (spin-polarised): 2.2 min (4 atoms, 8×8×8 k-mesh, 4 steps) and 13 min (8 atoms, 256 k-points, 7 steps) on 16 vCPUs (AMD EPYC).", "Together these used 10 vCPU-hours and 12 s of an H100."]}}